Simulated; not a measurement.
{"step": "cyclo[C(CH2CH3)(O)CHCHCHCHCH]* → PhEt* + O*", "abbreviations": {"PhEt": "ethylbenzene, C8H10"}, "face": "Ru(0001)", "about": "Part of a network of reactions for the thermal atomic layer deposition of Ru on itself. The slab was cut from the crystal at rev-vdW-DF2's lattice (a = 2.711, c = 4.276 Å), and is 6.4 Å thick, with its lowest 50% of atoms held. In rev-vdW-DF2's tests of this slab with Cl, CO and an adatom, a finer k-mesh than the energies' moved an energy of adsorption by up to 0.01 eV (0.5%), a wider cell (where the site was the same) by 0.01 eV (0.6%), and more held layers by 0.07 eV (3.3%), where the percentages are of those energies' mean size.", "method": "Plane-wave PAW DFT in our DFT code. rev-vdW-DF2 made the structures and vibrations, from starts that learned potentials proposed, and r²SCAN+rVV10, optB88-vdW and RPBE are single points on those structures. optB88-vdW is close kin to rev-vdW-DF2, so their agreement shows little, and RPBE has no dispersion, so it binds large fragments too weakly. A star marks what is adsorbed. Each fragment is alone in its cell on a clean face, where a film that grows is crowded and rough. Energies are electronic, with no zero-point energy unless they say so. The slab is Ru64, with its lowest 32 atoms held, in a cell of 1.02 nm² by 25 Å, with a dipole correction. Its k-mesh is 2×2 shifted for structures and 3×3 shifted for energies, which are extrapolated from a Gaussian smearing of 0.2 eV. Each energy had a search for lower electronic states. rev-vdW-DF2's also tested for a magnet, and the other methods have spin only where it found one. Wavenumbers are with the slab held still, so by the reduced mass the stretch of a bond to one of its atoms is too low, by up to about half where that atom is much the lighter. Reactants and products are each at their lowest found, and apart, from runs that aren't among those timed here. Atoms count as bonded within 1.22 times the sum of their covalent radii plus 0.1 Å, and hollows of different stacking aren't told apart.", "search": "The learned potential PET-MAD began 18 scans and 40 guesses with the bonds half made, and refined the lowest, which it also tried at 24 other places. Another learned potential climbed from 32 copies of the lowest tops. DFT tried 4 of the lowest paths, and a lower one may exist. Moves between sites and conformers are taken to be faster than the step. One calculator jumped between all these structures, which is the likely cause of any warning on its trajectory's energy.", "known_errors": ["Against 15 barriers of small molecules on Ru, Rh, Ir and NiAl, derived from measurements (three are those of functionals that match molecular beams, one of them RPBE), the mean absolute error was 0.41 eV (46% of the mean size) in rev-vdW-DF2, 0.50 (55%) in r²SCAN+rVV10, 0.35 (39%) in optB88-vdW and 0.16 (18%) in RPBE. On average rev-vdW-DF2 put the 7 from the gas 0.56 eV (77%) too low, the 5 splittings on the surface 0.29 eV (31%) too low and the 3 recombinations 0.28 eV (22%) too high. In rev-vdW-DF2, 29 differences between them of over 0.2 eV (0.87 on average) were 58% off, and 86% had the right sign. So rev-vdW-DF2 missed our pass mark (0.2 eV and 25%, with differences under 50% off and 85% right in sign). RPBE met it. Trends between faces are barely tested. No measured case had a halogen, a precursor or a large ligand, or was on Mo or a silicide.", "A random 162 steps were searched again on PET-MAD alone, about three times as hard and from another seed. In rev-vdW-DF2 its top was over 0.1 eV lower (about 14% of a typical barrier) in 24, and that much higher in 11. Only 10 of the lower ones were converged saddles that lead to the products, and those were at most 0.5 eV lower.", "As a test of the program alone, VASP made r²SCAN+rVV10 single points on the same structures for 1099 steps of smaller fragments without spin. Its barriers differed from our DFT code's by a mean 0.004 eV (0.6% of their mean size), and by at most 0.03."], "outcome": "The top is a saddle that was converged on DFT's forces, with a negative curvature along its mode. DFT relaxations from its two sides gave the structures before and after it. Those could stop at 0.05 eV/Å, so either may be a shelf and no true minimum.", "top_above_the_reactants_eV": {"rev-vdW-DF2": 0.35, "r²SCAN+rVV10": 0.36, "optB88-vdW": 0.34, "RPBE": 0.44, "range": "0.10 eV, 27% of their mean size (0.02 eV without RPBE)"}, "reaction_energy_eV": {"rev-vdW-DF2": -1.38, "r²SCAN+rVV10": -1.53, "optB88-vdW": -1.33, "RPBE": -1.2, "range": "0.33 eV, 24% of their mean size (0.20 eV without RPBE)", "signs": "agree"}, "rates": {"about": "By transition-state theory, at kT/h over the highest in free energy of the top and the two sides, with no tunnelling, diffusion or count of equivalent paths. Where two fragments meet, a constant is per site, and is to be multiplied by both coverages. The adsorbate's atoms vibrate harmonically on a rigid slab, with imaginary modes and those under 50 cm⁻¹ raised to that, which understates the entropy of what is loosely bound.", "°C": [200, 300, 400], "forward": {"rev-vdW-DF2_zero_point_change_to_the_top_eV": -0.02, "rev-vdW-DF2_prefactor_over_the_top_at_300_°C_per_s": "8.6e+12", "log10_rate_constant_per_s": {"rev-vdW-DF2": [9.3, 10.0, 10.4], "r²SCAN+rVV10": [9.2, 9.9, 10.4], "optB88-vdW": [9.5, 10.1, 10.6], "RPBE": [8.4, 9.2, 9.8], "range": [1.1, 0.9, 0.8], "range_without_RPBE": [0.3, 0.2, 0.2]}}, "backward": {"rev-vdW-DF2_zero_point_change_to_the_top_eV": 0.03, "rev-vdW-DF2_prefactor_over_the_top_at_300_°C_per_s": "1.6e+12", "log10_rate_constant_per_s": {"rev-vdW-DF2": [-6.6, -3.3, -1.0], "r²SCAN+rVV10": [-8.3, -4.7, -2.2], "optB88-vdW": [-5.9, -2.7, -0.5], "RPBE": [-5.5, -2.4, -0.3], "range": [2.8, 2.3, 1.9], "range_without_RPBE": [2.4, 2.0, 1.7]}}}, "in_rev-vdW-DF2": {"apart": {"cyclo[C(CH2CH3)(O)CHCHCHCHCH]*": "O to 1 Ru; C to 1 Ru (×5)", "PhEt*": "C to 1 Ru (×5)", "O*": "O to 3 Ru"}, "along_the_path": {"before": {"eV_against_the_top_on_the_structures_mesh": -0.07, "parting_C8–O9_Å": 1.52, "bonded": "O to 3 Ru; C to 1 Ru (×5)"}, "top": {"eV_against_the_top_on_the_structures_mesh": 0.0, "parting_C8–O9_Å": 1.77, "bonded": "O to 3 Ru; C to 1 Ru (×5)"}, "after": {"eV_against_the_top_on_the_structures_mesh": -1.37, "parting_C8–O9_Å": 3.65, "bonded": "C to 1 Ru (×5); O to 3 Ru"}}, "at_the_top": {"bonds_to_the_slab_Å": {"O9–Ru(s)": [2.02, 2.12, 2.13], "C10–Ru(s)": [2.21], "C12–Ru(s)": [2.26], "C14–Ru(s)": [2.25], "C16–Ru(s)": [2.28], "C18–Ru(s)": [2.19]}, "own_bonds_Å": {"C1–C5": 1.53, "C5–C8": 1.51, "C8–O9": 1.77, "C8–C10": 1.48, "C10–C12": 1.44, "C12–C14": 1.46, "C14–C16": 1.42, "C8–C18": 1.48, "C16–C18": 1.47}, "bader_charge_e": -0.95, "bader_charges_e": {"C1": 0.03, "C5": 0.07, "C8": 0.18, "O9": -0.87, "C10": -0.12, "C12": -0.12, "C14": -0.1, "C16": -0.11, "C18": -0.12}, "work_function_eV": {"clean": 5.3, "with_it": 4.05}, "d_band_centre_of_the_bonded_atoms_when_clean_eV": -1.46, "largest_move_of_a_slab_atom_Å": 0.14, "wavenumbers_cm-1": "345i 63 82 91 140 170 213 224 306 320 353 363 388 452 485 510 530 551 651 722 769 780 799 850 852 893 905 935 947 981 1025 1042 1106 1119 1124 1206 1281 1288 1289 1334 1358 1367 1384 1420 1431 1446 1456 2937 2947 2978 3002 3013 3020 3033 3043 3045 3069", "structure_Å": "C1 0.00 0.00 5.06; H2 0.29 -0.56 5.96; H3 -1.08 0.18 5.10; H4 0.51 0.97 5.09; C5 0.38 -0.79 3.80; H6 -0.13 -1.77 3.79; H7 1.47 -0.99 3.79; C8 0.01 -0.03 2.55; O9 0.64 -1.15 1.34; C10 -1.43 0.10 2.26; H11 -2.06 -0.70 2.67; C12 -2.04 1.41 2.20; H13 -3.07 1.51 2.54; C14 -1.21 2.61 2.22; H15 -1.66 3.54 2.59; C16 0.20 2.48 2.20; H17 0.82 3.32 2.53; C18 0.83 1.15 2.20; H19 1.85 1.13 2.61; Ru(s) 2.16 -1.89 0.05; Ru(s) 0.82 0.55 0.10; Ru(s) -0.66 -1.92 0.01; Ru(s) -1.95 0.47 0.14; Ru(s) -0.57 2.86 0.08"}}, "run_times": ["a search for a fragment's poses with the learned potential PET-MAD (83 atoms): 460 s on 16 vCPUs (AMD EPYC).", "a search for a step's saddles with the learned potential PET-MAD (83 atoms): 936 s on 16 vCPUs (AMD EPYC).", "rev-vdW-DF2 search for a saddle and its ends in our DFT code, with the learned potential PET-MAD choosing the steps, 2 runs (83 atoms): 736 to 775 s each on 16 vCPUs (AMD EPYC).", "rev-vdW-DF2 relaxation of a slab in our DFT code (64 atoms): 29 s on 16 vCPUs (AMD EPYC).", "rev-vdW-DF2 single point on a slab in our DFT code, with a search for lower electronic states, 3 runs (64 to 83 atoms): 18 to 319 s each on 16 vCPUs (AMD EPYC).", "r²SCAN+rVV10 single point on a slab in our DFT code, with a search for lower electronic states, 2 runs (64 to 83 atoms): 115 to 204 s each on 16 vCPUs (AMD EPYC).", "optB88-vdW single point on a slab in our DFT code, with a search for lower electronic states, 2 runs (64 to 83 atoms): 35 to 84 s each on 16 vCPUs (AMD EPYC).", "RPBE single point on a slab in our DFT code, with a search for lower electronic states, 2 runs (64 to 83 atoms): 31 to 50 s each on 16 vCPUs (AMD EPYC).", "searches for saddles and their ends with a learned potential, and not DFT (83 atoms): 16 s on one shared H100.", "rev-vdW-DF2 force constants of an adsorbate by finite differences in our DFT code, 4 runs (83 atoms): 465 to 607 s each on 16 vCPUs (AMD EPYC)."]}